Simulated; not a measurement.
{"material": "amorphous Ge₃₅Te₆₅", "family": "selector and phase-change alloys", "design": {"base": "Te", "second": "Ge", "second_percent": 35, "third": null, "third_percent": 0, "fourth": null, "fourth_percent": 0}, "nominal_atomic_percent": {"Ge": 35.0, "Te": 65.0}, "method": "A learned potential (a NEP) cooled 6 melts of about 100 atoms (starting temperature 1200 K) at 0.7 to 6.3 K/ps, under 0.3 GPa, and another, PET-MAD, annealed them. r²SCAN+rVV10 then relaxed each glass's atoms and volume at 0 K. The melts were cooled under a load, which was chosen to bring six trial glasses near their measured densities. So fast a quench leaves more disorder than a real glass has, and the composition may really crystallise or unmix. VASP then calculated the cells in r²SCAN+rVV10 at one k-point, without spin. A learned potential proposes how the ions follow a strain or a field, and directions in which it slides are pinned. That can leave one cell's modulus a fifth too high. The moduli are Voigt's averages, an upper bound. Neighbours are counted within 0.4 Å of the sum of their covalent radii but not across four-membered rings, and their means are over the atoms. The mean bond length averages each kind of bond's median. The formation energy is from the elements' crystals and molecules, with no correction. The electrons' responses are plain r²SCAN's. The spectrum is of independent electrons on a finer mesh, with the empty bands raised by HSE06's shift. Tauc's line is fitted where α is 100,000 to 400,000 per cm. The index is at 1550 nm, from that spectrum alone. The index leaves out the defects' absorption, below the Tauc gap or under 0.25 eV in r²SCAN. A nearly gapless cell's index can be a fifth from the others'.", "check_against_measurements": {"summary": "Against measurements on chalcogenide films and glasses, this method's mean error, and its root-mean-square error in a change, were: density 3% low and 4% (32 cases, and 1 with no value); Young's modulus 14% low and 20% (32 cases); index 7% high and 11% (18 cases); dielectric constant κ 4% high and 24% (8 cases, and 2 with no value); Tauc gap 22% low and 29% (27 cases). Over amorphous materials of all sorts, they were 1% high and 2% for 50 bond lengths, and 1% high and 13% for 53 coordination numbers. Between like materials the Tauc gap did no better than predicting no change. There were too few cases to judge dielectric constant κ. No formation energy or thermal conductivity was compared.", "properties": {"density": {"bar": "met", "least_change_taken_as_resolved": "10%"}, "Young's modulus": {"bar": "missed, with an error in a change of 20%, against a bar of 13% and 44% for predicting no change", "least_change_taken_as_resolved": "22%"}, "refractive index": {"bar": "missed, with an error in a change of 11%, against a bar of 3.5% and 22% for predicting no change", "least_change_taken_as_resolved": "13%"}, "mean bond length": {"bar": "missed, with an error in a change of 2.7% among films, against a bar of 2% and 22% for predicting no change", "least_change_taken_as_resolved": "4%"}, "mean coordination number": {"bar": "missed, with an error in a change of 13% (15% among films), against a bar of 10% and 69% for predicting no change", "least_change_taken_as_resolved": "17%"}}, "failed": {"Tauc gap, between like materials": "an error in a change of 29%, against a bar of 9% and 24% for predicting no change"}}, "remarks": ["Tauc's line is fitted to the cells' mean r²SCAN spectrum of independent electrons, raised by that much, where α is 100,000 to 400,000 cm⁻¹."], "density_g_per_cm3": {"mean": 5.443, "standard_error": 0.061, "cells": 6}, "youngs_modulus_gpa": {"mean": 24.405, "standard_error": 0.902, "cells": 6}, "refractive_index": {"mean": 4.649, "standard_error": 0.156, "cells": 4}, "static_dielectric_constant": {"mean": 28.086, "standard_error": 2.562, "cells": 3}, "tauc_gap_ev": {"mean": 0.382, "standard_error": 0.138, "cells": 4}, "mean_coordination": {"mean": 2.737, "standard_error": 0.02, "cells": 6}, "mean_bond_length_angstrom": {"mean": 2.684, "standard_error": 0.018, "cells": 6}, "formation_energy_ev_per_atom": {"mean": 0.056, "standard_error": 0.003, "cells": 6}, "neighbours": {"Ge": {"Ge": {"number": 0.286, "median_distance_angstrom": 2.531}, "Te": {"number": 3.29, "median_distance_angstrom": 2.667}}, "Te": {"Ge": {"number": 1.772, "median_distance_angstrom": 2.667}, "Te": {"number": 0.513, "median_distance_angstrom": 2.847}}}, "spectrum": {"note": "Near and below the gap it includes the defect states that so fast a quench leaves.", "photon_energy_ev": [0.4, 0.9, 1.4, 1.9, 2.4, 2.9, 3.4], "epsilon_2": [15.317, 9.55, 13.282, 14.76, 15.216, 14.713, 14.303]}, "notes_on_the_results": {"remarks": ["2 of the 6 melts showed Bragg peaks at first, and ended amorphous only when cooled again, faster.", "Cell 2 gave no response to a field. Its gap in r²SCAN is under 0.25 eV, which is too narrow for a finite field.", "HSE06's highest filled and lowest empty levels at Γ, which may be a defect's, lie 0.79, 0.37, 0.86, 0.52 eV apart in the cells. It puts the six levels on each side of the gap 0.29 eV further apart, on average, than r²SCAN does.", "The cells' own indices are 4.509, 5.260, 4.390, 4.625, and those cells' mean density is 5.468 g/cm³.", "These cells' mean spectrum absorbs at the index's wavelength (α is about 80,000 cm⁻¹), so that figure is the real part."]}, "run_times": ["melt and quench on a learned NEP in LAMMPS, and an anneal on PET-MAD-S 1.6, 6 runs (100 atoms): 810 to 1,390 s each on 4 vCPUs (AMD EPYC, Intel Xeon).", "r²SCAN+rVV10 relaxation in VASP, 6 runs (100 atoms): 586 to 3,121 s each on 16 vCPUs (AMD EPYC, Intel Xeon).", "r²SCAN response to a field in VASP, 3 runs (100 atoms): 1,587 to 6,678 s each on 16 vCPUs (AMD EPYC, Intel Xeon).", "r²SCAN+rVV10 force constants in VASP, 3 runs (100 atoms): 569 to 1,177 s each on 16 vCPUs (AMD EPYC, Intel Xeon).", "r²SCAN+rVV10 elastic constants in VASP, 6 runs (100 atoms): 760 to 1,649 s each on 16 vCPUs (AMD EPYC, Intel Xeon).", "HSE06 levels in VASP, 4 runs (100 atoms): 173 to 236 s each on 16 vCPUs (AMD EPYC, Intel Xeon).", "r²SCAN optical spectrum in VASP, 4 runs (100 atoms): 423 to 481 s each on 16 vCPUs (AMD EPYC, Intel Xeon).", "r²SCAN response to a field in VASP, with no result: 64 s on 16 vCPUs (Intel Xeon)."]}